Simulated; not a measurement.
{"formula": "Rb2CuTe2", "space_group": "C2/m", "property": "electric field gradients and quadrupole couplings", "method": {"name": "r²SCAN+rVV10", "program": "dft", "known_error": "In our tests on 74 crystals, 83 quadrupole couplings of various elements lay typically 10% from the measured ones, and within 25% four times in five, though small ones can be far off."}, "notes": ["The gradients are for atoms at rest. Vzz is the tensor's principal value of largest size. A coupling is the size of eQVzz/h, for the isotope's tabulated quadrupole moment Q (Stone, IAEA, INDC(NDS)-0833, 2021). A site's number counts its element's sites in the structure's order.", "Spin–orbit coupling is left out, which can move the gradients at and beside Te. In our tests it moved some heavy elements' by next to nothing, and Bi's in Bi₂Se₃ by over half."], "caution": "Some of these results are doubtful; see the notes after them.", "structure": {"cell": {"a": 13.433, "b": 4.274, "c": 13.16, "beta": 108.47}, "sites": [["Rb", "4i", 0.0826, 0, 0.4051], ["Rb", "4i", 0.331, 0, 0.874], ["Cu", "4i", 0.4042, 0, 0.1967], ["Te", "4i", 0.0597, 0, 0.884], ["Te", "4i", 0.3361, 0, 0.3493]], "relaxed_in": "r²SCAN+rVV10", "starting_structure": "a calculated one from the Alexandria database"}, "values": {"sites": {"Rb1": {"Vzz_1e21_V_per_m2": -3.86, "asymmetry": 0.88, "isotope": "87Rb", "quadrupole_coupling_size_MHz": 12.5, "highest_NQR_line_MHz": 7.0}, "Rb2": {"Vzz_1e21_V_per_m2": -2.44, "asymmetry": 0.06, "isotope": "87Rb", "quadrupole_coupling_size_MHz": 7.88, "highest_NQR_line_MHz": 3.94}, "Cu": {"Vzz_1e21_V_per_m2": 3.04, "asymmetry": 0.15, "Vzz_axis": "at 90° to its shortest bond (to Te)", "isotope": "63Cu", "quadrupole_coupling_size_MHz": 16.2, "highest_NQR_line_MHz": 8.11}, "Te1": {"Vzz_1e21_V_per_m2": -25.5, "asymmetry": 0.12}, "Te2": {"Vzz_1e21_V_per_m2": -24.2, "asymmetry": 0.43}}}, "ground_state": {"method": "r²SCAN+rVV10", "program": "dft", "energy_above_hull_meV_per_atom": 42, "magnetic_order": "none"}, "notes_on_the_results": {"notes": ["By Löwdin's projections, Cu's d orbitals hold 9.76 electrons, and dxy + dx²−y² − (dxz + dyz)/2 − dz² is −0.16, with z along the axis of Vzz. These counts move charge from anions to cations, so they compare only between sites with like neighbours, and to about 0.03 electron. A positive imbalance makes Vzz more positive, but uneven p orbitals, which aren't counted, often outweigh it.", "At Rb1, Rb2, Te1 and Te2, a coarser mesh of k-points may change the gradient by up to a quarter, or by 0.04 × 10²¹ V/m² where it is small.", "Where the asymmetry is near 1, Vzz's sign and axis say little."]}, "run_times": {"this_property": ["r²SCAN+rVV10 single point with electric field gradients, 2 runs (10 atoms): 22 s (540 k-points) and 88 s (1,152 k-points) on 16 vCPUs (Intel Xeon).", "r²SCAN+rVV10 single point (10 atoms, 288 k-points): 38 s on 16 vCPUs (Intel Xeon).", "Together these used 39 vCPU-minutes."]}}